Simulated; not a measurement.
{"formula": "BaTiO3", "space_group": "R3m", "property": "a dopant's or impurity's charge states, levels and formation energy", "of": {"defect": "F on O's site"}, "series": ["Guests on O's site in BaTiO3 (R3m)", "F on O's site in different crystals"], "results": {"r²SCAN": {"method": {"name": "r²SCAN supercell at one k-point, searched from several starting structures in PBEsol, corrected for its size, and set against HSE06's band edges, with the energies of the states that are stable or nearly so from a larger supercell of 130 atoms", "program": "VASP 6.6.1 for the supercells and the alignment of the band edges, and our DFT code for the host's permittivities, gap in HSE06 and competing phases, with our own scripts for the search, the relaxations and the size correction", "known_error": "As it's run here, 16 levels of single donors were 0.12 eV from measured ones on average, or 39% of their mean depth. It gave no value for 4 more, which may be the harder ones. The tests of the method as it's run here weren't blind: the calculation, and our rules for which values count, were refined after results on those cases had been seen, though nothing was fitted to them. With earlier builds and no larger supercell, a blind test missed our pass mark on 20 donors, whose depths were 0.15 eV from measured ones on average (75% of the mean depth). Formation energies were checked only for 8 interstitial 3d metals in Si, and were 0.43 eV (16%) from measured ones on average, and mostly too low.", "formation_energies": "They are VASP's, all lowered by 0.10 eV, which is our DFT code's difference from it on single points at a charge of +1, each with its own elements. That is because VASP's PAW files here are lighter."}, "values": {"host_band_gap_in_HSE06_eV": 3.96, "stable_charges": [1, 0], "further_charges_may_be_stable": true, "transition_levels": [{"charges": "+1/0", "rests_on": "the carrier's orbital in the distorted cell without it, which avoids self-interaction", "above_valence_band_eV": 3.53, "below_conduction_band_eV": 0.43}], "formation_energy_with_fermi_level_at_valence_band_top_eV": {"+1": -3.49, "0": 0.04}, "formation_energy_with_fermi_level_in_mid_gap_eV": -1.51, "growth_for_these_energies": {"favours_the_defect": "most", "chemical_potentials_from_elements_at_0_K_eV": {"F": -5.43, "O": -4.86}, "in_equilibrium_with": ["solid TiO from the Materials Project", "solid BaF₂ from the Materials Project"]}, "unpaired_electrons": {"+1": 0, "0": 1}, "capture_of_a_carrier": {"charge_before": 0, "captures": "hole", "zero_phonon_line_eV": 3.53, "relaxation_energy_eV": 0.48, "mean_phonon_energy_meV": 69, "huang_rhys_factor": 7.0, "classical_barrier_to_nonradiative_capture_eV": 4.81, "emission_peak_if_radiative_eV": 3.05, "emission_width_at_300_K_eV": 0.46}}, "bader_charges": {"method": "Bader's partition of r²SCAN's density in our DFT code, on VASP's structures and spins, in units of e. They are usually much smaller than formal charges.", "by_the_cell's_charge": {"+1": {"guest": -0.84, "atom_that_it_replaces": -1.29, "nearest_neighbours": [{"element": "Ba", "count": 4, "mean_charge": 1.59, "in_the_perfect_crystal": 1.58}, {"element": "Ti", "count": 2, "mean_charge": 2.29, "in_the_perfect_crystal": 2.3}]}}}, "second_code": {"method": "Our DFT code repeated the stable states in r²SCAN as single points on VASP's structures and spins, with its own PAW files and its own energies of the elements. It then searched each for a lower electronic state, with the spin free and the atoms held. The structures, the band edges, any change in a larger supercell and any hydrogen-like estimate are taken from the first calculation, so those aren't checked. For a localised carrier only the closed shell at its structure was repeated, since its energy is taken from that.", "levels_above_valence_band": {"(+1/0)": {"VASP_eV": 3.53, "dft_eV": 3.59, "difference_as_percent_of_the_gap": 1.6}}, "formation_energy_from_the_elements_in_mid_gap": {"VASP_eV": -1.98, "dft_eV": -2.08, "difference_as_percent": -5.0}, "search_by_charge": {"+1": "It found no state more than 0.05 eV lower."}}}, "HSE06": {"method": {"name": "HSE06 supercell at one k-point, with the atoms relaxed from where r²SCAN left them after a search in PBEsol, and corrected for its size, with r²SCAN's changes of energy in a larger supercell of 130 atoms", "program": "Our DFT code, after the semilocal runs in VASP 6.6.1, with our own scripts for the search, the relaxations and the size correction", "known_error": "As it's run here, 19 levels of single donors were 0.10 eV from measured ones on average, or 32% of their mean depth. It gave no value for 1 more, which may be the harder ones. The tests of the method as it's run here weren't blind: the calculation, and our rules for which values count, were refined after results on those cases had been seen, though nothing was fitted to them. With an earlier build of VASP, no larger supercell and the atoms held, a blind test missed our pass mark on 20 donors, whose depths were 0.13 eV from measured ones on average (59% of the mean depth)."}, "values": {"host_band_gap_eV": 4.16, "stable_charges": [1, 0], "further_charges_may_be_stable": true, "transition_levels": [{"charges": "+1/0", "above_valence_band_eV": 3.54, "below_conduction_band_eV": 0.62}]}}, "DD-RSH-CAM": {"method": {"name": "DD-RSH-CAM supercell at one k-point, with the atoms relaxed from where r²SCAN left them after a search in PBEsol, and corrected for its size, with r²SCAN's changes of energy in a larger supercell of 130 atoms", "program": "Our DFT code, after the semilocal runs in VASP 6.6.1, with our own scripts for the search, the relaxations and the size correction", "known_error": "As it's run here, 20 levels of single donors were 0.15 eV from measured ones on average, or 50% of their mean depth, and mostly too deep. The tests of the method as it's run here weren't blind: the calculation, and our rules for which values count, were refined after results on those cases had been seen, though nothing was fitted to them. With an earlier build of VASP, no larger supercell and the atoms held, a blind test missed our pass mark on 17 donors, whose depths were 0.19 eV from measured ones on average (79% of the mean depth)."}, "values": {"host_band_gap_eV": 5.19, "stable_charges": [1, 0], "further_charges_may_be_stable": true, "transition_levels": [{"charges": "+1/0", "above_valence_band_eV": 3.84, "below_conduction_band_eV": 1.35}], "capture_of_a_carrier": {"charge_before": 0, "captures": "hole", "zero_phonon_line_eV": 3.84, "relaxation_energy_eV": 1.45, "mean_phonon_energy_meV": 77, "huang_rhys_factor": 19.0, "classical_barrier_to_nonradiative_capture_eV": 0.98, "emission_peak_if_radiative_eV": 2.39, "emission_width_at_300_K_eV": 0.83}}}}, "formation_energy_from_the_elements_in_mid_gap": {"about": "The guest comes from its element at 0 K, and any atom that it replaces returns to its own, so no compound limits their chemical potentials. The Fermi level is in the middle of HSE06's gap, and each method has its own lowest charge there. The elements have r²SCAN's structures and magnetic orders in each method, but for weak moments and moves worth under 0.05 eV, and any change that r²SCAN found in a larger supercell is added in each. Unless it's noted otherwise, the r²SCAN and rev-vdW-DF2 values are VASP's, shifted by our DFT code's difference from it on single points in r²SCAN. The HSE06 value comes from the same code and supercells as its levels, with no dispersion forces. The rev-vdW-DF2 value comes from single points in VASP on r²SCAN's structures and spins, at each charge within 0.5 eV of the lowest in r²SCAN. HSE06's and rev-vdW-DF2's formation energies haven't been checked against measurements.", "r²SCAN": {"program": "VASP, shifted towards our DFT code", "charge": 1, "energy_eV": -2.08}, "HSE06": {"program": "our DFT code", "charge": 1, "energy_eV": -2.02, "by_charge_with_fermi_level_at_valence_band_top_eV": {"+1": -4.1, "0": -0.56}}, "rev-vdW-DF2": {"program": "VASP, shifted towards our DFT code", "charge": 1, "energy_eV": -1.79}, "agreement": {"on_the_sign": "they agree", "spread_eV": 0.29, "spread_as_percent_of_the_mean_size": 15}}, "explaining_quantities": {"about": "These are for the first supercell, and the charges that came out stable, except those whose energy is only an estimate. Each functional relaxes from the last one's structure, and stops once it's predicted to gain under 8 meV more (16 in r²SCAN, after its first step), so distances may be a few hundredths of an Å off its own minimum, or still the last one's. One k-point can split bonds that should be equal, by as much as 6% for a soft centre in a narrow gap, and so a splitting of that size doesn't show a real distortion. A guest's move off its site may be false too. Orbitals are Kohn–Sham ones at the supercell's one k-point, which misses the band edges, and count from that functional's own valence-band top with no correction for the cell's charge, so they aren't transition levels. The nearest atoms needn't all be bonded.", "host_band_edges_on_r²SCAN's_structure_with_the_mean_potentials_aligned": {"r²SCAN": {"valence_band_top_eV": 0.0, "conduction_band_bottom_eV": 2.83}, "HSE06": {"valence_band_top_eV": -0.73, "conduction_band_bottom_eV": 3.23}}, "host_static_permittivity_in_r²SCAN_principal_values": [23.8, 46.5, 46.5], "r²SCAN": {"moments_and_shares": "within VASP's atomic spheres", "nearest_atoms_of_the_replaced_atom_Å": {"Ti": [1.89, 2.14]}, "by_charge": {"+1": {"nearest_atoms_Å": {"Ti": [2.2, 2.2]}, "guest_off_its_site_Å": 0.05, "largest_move_of_a_host_atom_Å": 0.25, "the_cell's_moment_μB": 0, "highest_filled_orbital": {"eV": -0.13, "percent_on_the_guest": 0}, "lowest_empty_orbital": {"eV": 2.77, "percent_on_the_guest": 0}}, "0": {"nearest_atoms_Å": {"Ti": [2.15, 2.24]}, "guest_off_its_site_Å": 0.01, "largest_move_of_a_host_atom_Å": 0.27, "percent_of_the_trapped_carrier_on_the_guest": 0}}}, "HSE06": {"moments_and_shares": "Hirshfeld's and Voronoi's, in our DFT code", "nearest_atoms_of_the_replaced_atom_Å": {"Ti": [1.85, 2.19]}, "by_charge": {"+1": {"nearest_atoms_Å": {"Ti": [2.19, 2.24]}, "guest_off_its_site_Å": 0.05, "largest_move_of_a_host_atom_Å": 0.3, "the_cell's_moment_μB": 0, "highest_filled_orbital": {"eV": -0.16, "percent_on_the_guest": 0}, "lowest_empty_orbital": {"eV": 4.18, "percent_on_the_guest": 0}}, "0": {"nearest_atoms_Å": {"Ti": [2.14, 2.27]}, "guest_off_its_site_Å": 0.01, "largest_move_of_a_host_atom_Å": 0.29, "the_cell's_moment_μB": 1, "moment_on_the_guest_μB": 0.0, "highest_filled_orbital": {"eV": 2.62, "percent_on_the_guest": 0}, "lowest_empty_orbital": {"eV": 4.2, "percent_on_the_guest": 0}}}}, "DD-RSH-CAM": {"moments_and_shares": "Hirshfeld's and Voronoi's, in our DFT code", "nearest_atoms_of_the_replaced_atom_Å": {"Ti": [1.84, 2.2]}, "by_charge": {"+1": {"nearest_atoms_Å": {"Ti": [2.18, 2.26]}, "guest_off_its_site_Å": 0.05, "largest_move_of_a_host_atom_Å": 0.3, "the_cell's_moment_μB": 0, "highest_filled_orbital": {"eV": -0.16, "percent_on_the_guest": 0}, "lowest_empty_orbital": {"eV": 5.22, "percent_on_the_guest": 0}}, "0": {"nearest_atoms_Å": {"Ti": [2.12, 2.29]}, "guest_off_its_site_Å": 0.01, "largest_move_of_a_host_atom_Å": 0.29, "the_cell's_moment_μB": 1, "moment_on_the_guest_μB": 0.0, "highest_filled_orbital": {"eV": 1.95, "percent_on_the_guest": 0}, "lowest_empty_orbital": {"eV": 5.25, "percent_on_the_guest": 0}}}}}, "structure": {"host": {"relaxed_in": "r²SCAN", "relaxed_by": "our DFT code", "cell": {"a": 5.68, "c": 6.994}, "sites": [["Ba", "3a", 0, 0, 0], ["Ti", "3a", 0, 0, 0.4865], ["O", "9b", 0.1634, 0.8366, 0.3496]], "starting_structure": "a measured one from the Crystallography Open Database"}, "defect_in_r²SCAN": {"supercell_vectors_Å": [[-5.68, 6.558, -4.663], [2.84, 8.198, 4.663], [5.68, 6.558, -4.663]], "the_16_nearest_atoms_from_the_guest_by_charge_Å": {"+1": [["Ti", 1.48, -0.86, -1.37], ["Ti", -1.61, 0.93, 1.16], ["Ba", 1.39, -0.8, 2.27], ["O", 0.02, -1.61, -2.3], ["O", 1.42, 0.79, -2.3], ["O", -1.43, 2.43, 0.03], ["O", -2.82, 0.03, 0.03], ["O", 2.83, 0.01, 0.01], ["Ba", 1.39, 2.47, -0.06], ["Ba", -1.45, -2.44, -0.07], ["O", 1.42, -2.46, 0.02], ["O", -1.43, -0.82, 2.33], ["O", 0.0, 1.65, 2.33], ["Ba", -1.44, 0.83, -2.37], ["O", -0.03, -3.25, 2.33], ["O", 2.79, 1.66, 2.34]], "0": [["Ti", -1.55, 0.88, 1.2], ["Ti", 1.54, -0.89, -1.37], ["O", 1.44, 0.76, -2.3], ["Ba", 1.46, -0.84, 2.27], ["O", 0.06, -1.63, -2.31], ["O", -1.4, -0.86, 2.31], ["O", 0.04, 1.64, 2.31], ["O", -2.84, -0.02, -0.06], ["Ba", -1.41, -2.47, -0.08], ["Ba", 1.45, 2.45, -0.08], ["O", 2.85, -0.01, -0.01], ["O", -1.41, 2.48, -0.06], ["O", 1.44, -2.47, -0.01], ["Ba", -1.39, 0.81, -2.4], ["O", -2.82, 1.64, 2.31], ["O", 0.02, -3.28, 2.31]]}}}, "notes": {"on all the methods": ["Charges from +1 to −1 were calculated, in a supercell of 60 atoms whose images lie 9.8 Å apart. There, at one mean-value k-point, away from Γ, VASP relaxed 14 defect structures with PBEsol, and then, with r²SCAN, the best at each charge that the defect held. A relaxation stops, often at its first step in the second functional, once it is predicted to gain under 4 meV more in the first or 8 meV in the second (16 after its first step), and that gain is counted. One that runs out of steps may have up to 50 meV left. The size correction (after Kumagai and Oba) uses a static permittivity of 24 to 47 by axis. Of the structures in PBEsol, 4 began from random distortions, at a charge of +1. Where PBEsol left other forms near the best there, the lowest few were relaxed in r²SCAN too. That stage found no clearly lower state that is counted.", "At a charge of −1 the extra electrons spread widely from each of the search's usual starting structures that settled in PBEsol, whose conduction band lies too low. So four distorted starting structures were relaxed again at a k-point where that band lies 0.09 eV higher. None gave a settled structure with those electrons localised in the gap. A DX centre isn't ruled out.", "Only the nearest neighbours are listed, so longer bonds may be left out.", "Every value leaves out spin–orbit coupling, which in r²SCAN hardly changes the host's gap.", "The host was relaxed with its symmetry kept. On a coarser k-mesh that both codes took, VASP's gap with the supercell's PAW files differs from our DFT code's in HSE06 by −0.079 eV (−2.0%), and in DD-RSH-CAM by −0.089 eV (−1.8%). The conduction-band bottom is set by our DFT code's gap, so depths below it from VASP's cells would change by as much against VASP's own.", "DD-RSH-CAM's share of exact exchange comes from the electronic permittivity in r²SCAN, and wasn't made self-consistent. Fitted to the screening in the random-phase approximation on r²SCAN's bands, its inverse range is 1.46 Å⁻¹.", "The search can still miss a lower structure. In 91 settled defects of a random sample, twelve further random starting structures at each charge that they held lowered the least energy at some Fermi level by over 0.1 eV in 11, in r²SCAN's first supercell. The median of those falls was 0.4 eV (17% of the gap), and the largest 1.9 eV. Counting unstable charges too, 27 of 424 states fell by over 0.1 eV. This record's values include no such further random structures.", "To scale any error here, 0.1 eV is 2.5% of this crystal's gap in HSE06. The tests and other runs of ours that the methods' notes cite mostly used earlier builds of the programs."], "on r²SCAN": ["Aligned by the mean electrostatic potential, HSE06's valence-band top lies 0.73 eV below r²SCAN's, and its conduction-band bottom 0.41 eV above r²SCAN's, whose gap is 2.83 eV with the supercell's settings. Unless it is said below, a deep level stays put while those edges move, so its depth changes by that edge's shift.", "With r²SCAN, VASP also relaxed the states that are stable or nearly so in a larger supercell, of 130 atoms whose images lie 12.7 Å apart, and corrected them likewise. That changed their energies by +0.02 eV at +1 and −0.13 eV at 0 with the electron trapped. The results include those changes, while the structures are the first cell's. Any other charge takes the change of the nearest one that was repeated without a trapped carrier. Counting from the valence-band top, the first cell alone gave (+1/0) at 3.68 eV. A still larger cell might move (+1/0) by up to as much again, either way.", "At the level (+1/0) the electron is localised on a single Ti (one with 1 F and 5 O neighbours), though it is at the point of spreading. Its energy is taken from the orbital that it fills, in the distorted cell with that orbital empty, since r²SCAN would spread it out, and moves with the conduction-band bottom from r²SCAN to HSE06. It isn't known whether the defect can turn negative, since no starting structure put a second electron into the first one's distortion.", "At a charge of +1, it has 2 Ti at 2.20 Å and 4 Ba at 2.78 to 2.90 Å, where O had 2 Ti at 1.87 to 2.16 Å and 4 Ba at 2.78 to 2.93 Å. At a charge of 0 the defect has the localised electron. 53% of its orbital is on one Ti, with 21% in all on three more Ti nearby. The first Ti's 5 bonds to O, of 1.84 to 2.12 Å, change by between −0.04 and +0.15 Å, and its bond to F, of 2.20 Å, shortens by 0.05 Å.", "At a charge of 0 the defect can capture a hole from the valence-band top, which frees 3.53 eV. The atoms then move, by 1.4 amu^½ Å in mass-weighted distance, and give 0.48 eV to phonons, so the emission peaks at 3.05 eV. That relaxation includes its change of −0.17 eV from the first supercell to the larger one in r²SCAN. Of the first supercell's 0.65 eV, 0.32 eV is the correction for the cell's size, mostly for the ions' polarisation beyond it. The motion and its forces are only those within the cell. By the forces that set off that motion, the phonons' mean energy is 69 meV, and so the Huang–Rhys factor is 7.0. That makes the band 0.43 eV wide at half its height in the cold, and 0.46 eV at 300 K. The two states' parabolas cross 4.8 eV up, which is the classical barrier to capture without light. Any error in HSE06's gap passes into these energies. Stiff modes rule the phonons' mean energy, so the Huang–Rhys factor is a lower bound. The hole is taken from its band's edge, though by this method it first traps itself in this crystal, by 0.28 eV, which would lower the zero-phonon line by as much. In our tests of an earlier version of this method in GaN, emission peaks were 0.15 to 0.9 eV too low, or 4 to 26% of its gap.", "By this method an electron also traps itself in the perfect crystal, by 0.26 eV, so no more than the rest of its depth binds it to the defect.", "F₂ and O₂ are taken as no richer than at 1000 K and 1 bar, and all else is at 0 K. With the Fermi level less than 3.49 eV above the valence-band top its energy is below zero, so it would form until it had pushed the Fermi level back.", "In such a compound of Ti, HSE06's gap may be too wide as well as too narrow, and the levels' depths err with it. The edges' error also passes into the formation energies of charged states, and of those with a shallow or localised carrier.", "The chemical potentials rest on energies at 0 K in r²SCAN, by our DFT code, of the elements, the host and any competing phases, each relaxed within its symmetry and searched for lower magnetic states in small cells. Those phases were picked from lists of known and predicted crystals by earlier calculations and learned potentials' estimates, so one may have been missed. Unmeasured cells that seem to be only the host with a little of the guest weren't counted.", "The formation energy depends only on the difference between the two chemical potentials, and other pairs may give the same."], "on HSE06": ["Our DFT code then relaxed the perfect cell and two of the defect's structures in HSE06, on the same lattice. The perfect cell's atoms moved by up to 0.04 Å, which gained 0.23 eV, and the defect's structures were given the same moves beforehand. The valence-band top and the gap of 4.16 eV are HSE06's by our DFT code for the crystal's own cell, whose atoms were relaxed likewise, but on a k-mesh and with its symmetry kept. That widened the gap by 0.20 eV.", "At each structure's end our DFT code searched for a lower electronic state, with the net spin free. The atoms were held in that search, so it can miss a state that is lower only once they have moved. For the states that count it found none more than 0.03 eV lower.", "With r²SCAN, VASP also relaxed the states that are stable or nearly so in a larger supercell, of 130 atoms whose images lie 12.7 Å apart, and corrected them likewise. That changed their energies by +0.02 eV at +1 and −0.13 eV at 0. HSE06 wasn't run in that cell, and its energies at those charges are given the same changes. A still larger cell might move a level by up to as much again, either way. Any other charge takes the change of the nearest one that was repeated without a trapped carrier. Where its own electron is spread and not trapped, that state takes the change of the one without it.", "No negative state was found to be stable in the gap (but no starting structure put a second electron into the first one's distortion).", "Counting from the valence-band top, the study from r²SCAN's energies, in HSE06's gap of 3.96 eV on r²SCAN's structure, has (+1/0) at 3.53 eV. That study's energy at a charge of 0 isn't plain r²SCAN's, whose self-interaction tends to spread a carrier. The trapped electron's energy is taken from its orbital, as calculated in the same structure without that carrier.", "At a charge of +1, it has 2 Ti at 2.19 to 2.24 Å and 4 Ba at 2.77 to 2.93 Å, where O had 2 Ti at 1.83 to 2.21 Å and 4 Ba at 2.75 to 2.96 Å. At a charge of 0, with one unpaired electron and 77% of the atoms' spin on one Ti, it has 2 Ti at 2.14 to 2.27 Å and 4 Ba at 2.82 to 2.91 Å, where O had 2 Ti at 1.83 to 2.21 Å and 4 Ba at 2.75 to 2.96 Å.", "The defect's own relaxation in HSE06 gained 0.05 eV at +1 and 0.12 eV at 0. With self-interaction taken out, the study in r²SCAN traps an electron 0.43 eV from the conduction-band bottom, at a charge of 0. Methods can differ by half an eV or more on such a carrier, even on one structure.", "Of that relaxation, 0.37 eV is the correction for the cell's size, mostly for the ions' polarisation beyond it. The motion and its forces are only those within the cell. By the forces that set off that motion, the phonons' mean energy is 75 meV, and so the Huang–Rhys factor is 16. That makes the band 0.70 eV wide at half its height in the cold, and 0.74 eV at 300 K. The two states' parabolas cross 1.2 eV up, which is the classical barrier to capture without light. Any error in HSE06's gap passes into these energies. Stiff modes rule the phonons' mean energy, so the Huang–Rhys factor is a lower bound. This hybrid's light, as it's calculated here, wasn't checked against measurement.", "In such a compound of Ti, HSE06's gap may be too wide as well as too narrow, and the levels' depths err with it."], "on DD-RSH-CAM": ["Our DFT code then relaxed the perfect cell and two of the defect's structures in DD-RSH-CAM, on the same lattice. The perfect cell's atoms moved by up to 0.04 Å, which gained 0.33 eV, and the defect's structures were given the same moves beforehand. The valence-band top and the gap of 5.19 eV are DD-RSH-CAM's by our DFT code for the crystal's own cell, whose atoms were relaxed likewise, but on a k-mesh and with its symmetry kept. That widened the gap by 0.26 eV. DD-RSH-CAM's share of exact exchange falls from 100% at short range to 19% at long range, which is the inverse of the crystal's electronic permittivity, and is half way between at 0.3 Å. Where a band edge is made of d levels whose shell isn't full, DD-RSH-CAM's gap can be far too wide: by 1 to 3 eV in the monoxides from MnO to NiO (Liu et al., 2020, J. Phys.: Condens. Matter 32, 015502). In our tests it is 0.7 eV too wide in TiO₂, whose shell is empty, and in LiCoO₂, whose cobalt has no moment, it is 6.5 eV where HSE06 gives 4.2.", "At each structure's end our DFT code searched for a lower electronic state, with the net spin free. The atoms were held in that search, so it can miss a state that is lower only once they have moved. For the states that count it found none more than 0.03 eV lower.", "With r²SCAN, VASP also relaxed the states that are stable or nearly so in a larger supercell, of 130 atoms whose images lie 12.7 Å apart, and corrected them likewise. That changed their energies by +0.02 eV at +1 and −0.13 eV at 0. DD-RSH-CAM wasn't run in that cell, and its energies at those charges are given the same changes. A still larger cell might move a level by up to as much again, either way. Any other charge takes the change of the nearest one that was repeated without a trapped carrier. Where its own electron is spread and not trapped, that state takes the change of the one without it.", "As the Fermi level rises through the gap, the defect's charge goes from +1 to 0. (+1/0) lies 3.84 eV above the valence-band top and 1.35 eV below the conduction-band bottom. No negative state was found to be stable in the gap (but no starting structure put a second electron into the first one's distortion).", "Counting from the valence-band top, the study from r²SCAN's energies, in HSE06's gap of 4.0 eV, has (+1/0) at 3.53 eV. That puts (+1/0) 0.43 eV below HSE06's conduction-band bottom. That study's energy at a charge of 0 isn't plain r²SCAN's, whose self-interaction tends to spread a carrier. The trapped electron's energy is taken from its orbital, as calculated in the same structure without that carrier.", "At a charge of +1, it has 2 Ti at 2.18 to 2.26 Å and 4 Ba at 2.76 to 2.93 Å, where O had 2 Ti at 1.82 to 2.22 Å and 4 Ba at 2.75 to 2.96 Å. At a charge of 0, with one unpaired electron and 83% of the atoms' spin on one Ti, it has 2 Ti at 2.12 to 2.29 Å and 4 Ba at 2.82 to 2.91 Å, where O had 2 Ti at 1.82 to 2.22 Å and 4 Ba at 2.75 to 2.96 Å.", "The defect's own relaxation in DD-RSH-CAM gained 0.06 eV at +1 and 0.21 eV at 0. With self-interaction taken out, the study in r²SCAN traps an electron 0.43 eV from the conduction-band bottom, at a charge of 0. Methods can differ by half an eV or more on such a carrier, even on one structure.", "At a charge of 0 the defect can capture a hole from the valence-band top, which frees 3.84 eV. The atoms then move, by 1.9 amu^½ Å in mass-weighted distance, and give 1.45 eV to phonons, so the emission peaks at 2.39 eV. Of that relaxation, 0.39 eV is the correction for the cell's size, mostly for the ions' polarisation beyond it. The motion and its forces are only those within the cell. By the forces that set off that motion, the phonons' mean energy is 77 meV, and so the Huang–Rhys factor is 19. That makes the band 0.79 eV wide at half its height in the cold, and 0.83 eV at 300 K. The two states' parabolas cross 0.98 eV up, which is the classical barrier to capture without light. Any error in DD-RSH-CAM's gap passes into these energies. Stiff modes rule the phonons' mean energy, so the Huang–Rhys factor is a lower bound. This hybrid's light, as it's calculated here, wasn't checked against measurement."]}, "run_times": ["HSE06 single point, with a search for lower states, in our DFT code, 2 runs (60 atoms): 118 to 258 s each on 8 vCPUs (AMD EPYC).", "HSE06 relaxation, with a search for lower states, in our DFT code, 3 runs (60 atoms): 246 to 1,036 s each on 8 vCPUs (AMD EPYC).", "HSE06 band edges of the host in our DFT code (5 atoms): 7 s on 16 vCPUs (AMD EPYC).", "HSE06 relaxation of the host's own cell in our DFT code (5 atoms): 13 s on 8 vCPUs (AMD EPYC).", "HSE06 band edges of the host in our DFT code (5 atoms): 16 s on 8 vCPUs (Intel Xeon).", "DD-RSH-CAM single point, with a search for lower states, in our DFT code, 2 runs (60 atoms): 145 to 510 s each on 8 vCPUs (AMD EPYC).", "DD-RSH-CAM relaxation, with a search for lower states, in our DFT code, 3 runs (60 atoms): 950 to 2,767 s each on 8 vCPUs (AMD EPYC, Intel Xeon).", "DD-RSH-CAM band edges of the host in our DFT code (5 atoms): 13 s on 16 vCPUs (AMD EPYC).", "DD-RSH-CAM relaxation of the host's own cell in our DFT code (5 atoms): 23 s on 8 vCPUs (AMD EPYC).", "DD-RSH-CAM band edges of the host in our DFT code (5 atoms): 83 s on 8 vCPUs (Intel Xeon).", "HSE06 single point of a reference in our DFT code, 2 runs (2 atoms): 5 to 10 s each on 8 vCPUs (AMD EPYC).", "r²SCAN single point, with a search for lower states, in our DFT code, 3 runs (60 atoms): 76 to 112 s each on 8 vCPUs (Intel Xeon).", "r²SCAN single point of a reference in our DFT code, 2 runs (2 atoms): 5 to 12 s each on 8 vCPUs (AMD EPYC)."]}